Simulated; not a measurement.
{"formula": "K2MgU2Se6", "space_group": "C2/m", "property": "band gap", "method": {"name": "HSE06, without phonons or spin–orbit coupling", "program": "dft", "known_error": "We have no test on such magnets, and in our tests on four magnetic dioxides of actinides HSE06 missed the measured gap by 0.3 eV on average."}, "notes": ["HSE06 with spin–orbit coupling isn't set up here for magnets.", "Spin–orbit coupling, which is left out, splits a partly filled f shell, and may change this gap markedly.", "Coordinates of k are in the reciprocal axes of the conventional cell.", "The remaining notes are on the crystal's structure and ground state.", "A partly filled 5f shell has several states in r²SCAN, and a calculation can end in one that is up to 0.1 eV per atom above the lowest, with another gap and another ranking of the magnetic orders.", "The ground state's moments on uranium are the spins alone, without the orbital moments that spin–orbit coupling brings. The real moments on uranium, and their order, may be quite different, or they may vanish.", "r²SCAN puts the filled 5f levels of uranium too high and the empty ones too low, which can close a gap, and then makes its magnetic order unreliable.", "The ground state's two gaps alone don't show whether spin–orbit coupling has inverted the bands.", "r²SCAN+rVV10 can give a metal moments that are too large, or that the real one lacks, and can choose the wrong order."], "caution": "Some of these results are doubtful; see the notes after them.", "values": {"band_gap_eV": 2.04, "gap_type": "direct", "valence_top_at": "Γ", "conduction_bottom_at": "Γ", "least_direct_gap_eV": 2.04, "band_gap_with_spin_orbit_eV": null}, "structure": {"cell": {"a": 7.095, "b": 12.284, "c": 8.039, "beta": 106.96}, "sites": [["K", "4g", 0, 0.1652, 0], ["Mg", "2c", 0, 0, 0.5], ["U", "4h", 0, 0.3338, 0.5], ["Se", "4i", 0.2626, 0, 0.3006], ["Se", "8j", 0.2331, 0.1666, 0.7025]], "relaxed_in": "r²SCAN+rVV10", "starting_structure": "a calculated one from the Alexandria database"}, "ground_state": {"method": "r²SCAN+rVV10", "program": "dft", "energy_above_hull_meV_per_atom": 21, "band_gap_eV": 0.0, "band_gap_with_spin_orbit_eV": 0.06, "magnetic_order": "ferromagnetic", "kind_of_order_is_decided_in_this_method": false}, "notes_on_the_results": {"notes": ["Both edges belong to the majority spin.", "The conduction bands are as low at the zone-boundary point k = (0, 0, 0.5), to within 0.01 eV.", "HSE06's state is the lower of two that were found with the d or f orbitals filled differently, by 57 meV per atom.", "The structure was relaxed as a metal's, since r²SCAN+rVV10 leaves it no gap.", "The remaining notes are on the crystal's structure and ground state.", "The magnetic order is undecided, since the lowest states are too close to rank with confidence."]}, "run_times": {"this_property": ["HSE06 single point with band energies (11 atoms, 48 k-points, bands at 11 k-points, spin-polarised): 8.7 min on 16 vCPUs (AMD EPYC).", "HSE06 single point with band energies (11 atoms, 48 k-points, bands at 11 k-points, spin-polarised): 20 min on 32 vCPUs (Intel Xeon).", "PBEsol+U single point, 2 runs (11 atoms, 8 k-points, spin-polarised): 18 s to 1.9 min each on 4 vCPUs (Intel Xeon).", "PBEsol+U search for the lowest filling of the orbitals (11 atoms, 8 k-points, spin-polarised, light settings): 2.3 min on 4 vCPUs (Intel Xeon).", "Together these used 13 vCPU-hours."]}}